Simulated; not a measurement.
{"formula": "Ba2GaTaO6", "space_group": "Fm-3m", "property": "vacancy", "of": {"defect": "Ta vacancy", "charge": 0}, "method": {"name": "r²SCAN supercell, relaxed in a fixed cell", "program": "dft", "known_error": "In 25 pure metals the vacancy's energy was 0.3 eV from the measured one on average and up to 1.1 eV off, and five vacancies other than O's in compounds with a gap were 0.2 to 1.1 eV too low; no alloy or metallic compound was checked, and of magnetic compounds only two oxides, whose O vacancies were 0.3 and 0.9 eV too high."}, "notes": ["It is in a supercell of 80 atoms that repeats every 11.4 Å.", "In the compound the chemical potential of Ta is at most its element's, and wherever it is lower, the vacancy costs less by as much.", "Only the neutral defect was calculated, though in a crystal with a gap a charged one may cost less.", "The values leave out spin–orbit coupling.", "The remaining notes are on the crystal's structure and ground state.", "In a wide-gap oxide of Ti, V, Nb, Ta, Mo or W, the gap in r²SCAN is typically 0 to 15% below the measured edge of absorption, by our tests.", "With spin–orbit coupling a gap in r²SCAN is usually too narrow, so it needn't be nearer the real one than the gap without."], "caution": "Some of these results are doubtful; see the notes after them.", "values": {"formation_energy_with_its_atom_put_in_its_element_eV": 15.78, "the_same_with_no_atom_moved_eV": 19.28, "element_as": "bcc Ta (space group Im-3m)", "change_of_net_moment_muB": 1.0}, "structure": {"cell": {"a": 8.062}, "sites": [["Ba", "8c", 0.25, 0.25, 0.25], ["Ga", "4a", 0, 0, 0], ["Ta", "4b", 0.5, 0.5, 0.5], ["O", "24e", 0.2518, 0, 0]], "relaxed_in": "r²SCAN", "starting_structure": "a calculated one from the Alexandria database"}, "ground_state": {"method": "r²SCAN", "program": "dft", "energy_above_hull_meV_per_atom": 0, "magnetic_order": "none"}, "notes_on_the_results": {"notes": ["Relaxing moves the nearest atoms: 6 O by between 1.34 Å inwards and 0.25 Å outwards. The distances that shorten by 0.4 Å or more, to under 3.6 Å, are 2 O–O from 2.83 to 1.36 Å, 1 Ba–O from 4.92 to 3.34 Å, 2 Ba–O from 4.92 to 3.59 Å, 1 O–O from 2.83 to 2.23 Å and 1 O–O from 4.00 to 2.72 Å.", "The crystal's gap in r²SCAN is 4.46 eV, and the vacancy leaves 7.0 electrons in it, about 0.4 eV above the valence band, and 1.0 empty states in it, about 1.0 eV above the valence band. Further empty levels lie down to about 0.3 eV under the conduction band, and further filled levels lie up to about 0.3 eV above the valence band.", "Many real oxides, nitrides and halides trap a hole on one or two anions beside a cation's vacancy, and a functional without exact exchange tends to spread it. So such a vacancy's empty levels may lie much deeper in the gap, and nothing here shows that it is a shallow acceptor.", "A learned potential (PET-OMat) gave DFT its first guess. It also pushed the atoms around this vacancy to look for other minima, and the lowest that it reached in that way led DFT to a higher form. Four further starting structures for DFT had a new bond or two between the vacancy's anions, or one anion moved into the empty site. One of the second kind gave the lowest form. Also relaxed: the same site from a starting structure with bonded anions, 0.55 eV higher (its largest move is O's 0.88 Å and its shortest new contact is O–O at 1.24 Å); the same site from a pushed guess, 0.62 eV higher (its largest move is O's 1.14 Å and its shortest new contact is O–O at 1.24 Å); the same site from a starting structure with bonded anions, 1.44 eV higher (its largest move is O's 1.35 Å, its shortest new contact is O–O at 1.40 Å and its highest filled level lies about 1.2 eV above the valence band); the same site from the undistorted crystal, 1.99 eV higher."]}, "run_times": {"this_property": ["The learned potential PET-OMat, relaxations of a supercell with a vacancy (79 atoms, 1 defect position): 63 s on 16 vCPUs (Intel Xeon).", "r²SCAN relaxation in a fixed cell, 14 runs (2×2×2 k-mesh): from 20 s (79 atoms, 8 steps) to 2.2 min (79 atoms, spin-polarised, 13 steps) on 16 vCPUs, summing to 15 min.", "r²SCAN single point, 19 runs (79 atoms, spin-polarised): from 14 s to 2.6 min (both of those: 2×2×2 k-mesh) on 16 vCPUs, summing to 19 min.", "r²SCAN single point (10 atoms, 128 k-points): 7 s on 4 vCPUs (AMD EPYC).", "Together these used 9.6 vCPU-hours.", "Its runs, timed or not, include those on the perfect crystal, but not any shared ones behind its element's energy."]}}